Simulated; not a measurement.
{"formula": "Mg3BiSb", "space_group": "P2_1/m", "property": "refractive index and optical absorption", "method": {"name": "r²SCAN with spin–orbit coupling, by independent particles, with the shift that would give HSE06's gap without the coupling, and without excitons, local fields or phonons", "program": "dft", "known_error": "In our tests it missed 15 measured gaps of compounds of Tl, Pb or Bi by 0.4 eV on average, mostly too low, and eight refractive indices were 4% too high."}, "notes": ["Each transition is smeared by 0.1 eV, which limits how well an onset is placed.", "The remaining notes are on the crystal's structure and ground state.", "The ground state's two gaps alone don't show whether spin–orbit coupling has inverted the bands.", "Without spin–orbit coupling, the gap in r²SCAN+rVV10 of a compound of Pb, Bi or Po can be far wider than the real one, as it is in PbTe and Bi₂Te₃.", "With spin–orbit coupling a gap in r²SCAN+rVV10 is usually too narrow, unless the bands are inverted, so it needn't be nearer the real one than the gap without."], "caution": "Some of these results are doubtful; see the notes after them.", "values": {"refractive_index_at_long_wavelengths": 3.28, "electronic_permittivity": 10.7, "refractive_index_at_589_nm": 4.02, "refractive_index_at_589_nm_by_polarisation": {"along b": 3.91, "at 25° from a": 4.04, "at 27° from c": 4.12}, "birefringence_at_long_wavelengths": 0.093, "birefringence_at_589_nm": 0.203, "abbe_number": null, "onset_of_direct_absorption_at_1_per_μm_eV": 1.13, "onset_above_band_gap_eV": 0.6, "onset_of_direct_absorption_at_10_per_μm_eV": 2.02, "direct_absorption_at_589_nm_per_μm": 12, "efficiency_of_an_ideal_solar_cell_0.5_μm_thick_by_direct_absorption_percent": 10.5}, "structure": {"cell": {"a": 6.697, "b": 4.703, "c": 9.399, "beta": 92.25}, "sites": [["Mg", "2e", 0.0009, 0.25, 0.1502], ["Mg", "2e", 0.4782, 0.25, 0.622], ["Mg", "2e", 0.5141, 0.25, 0.139], ["Bi", "2e", 0.77, 0.25, 0.3965], ["Sb", "2e", 0.7499, 0.25, 0.8874]], "relaxed_in": "r²SCAN+rVV10", "starting_structure": "a calculated one from the Alexandria database"}, "ground_state": {"method": "r²SCAN+rVV10", "program": "dft", "energy_above_hull_meV_per_atom": 31, "magnetic_order": "none"}, "notes_on_the_results": {"notes": ["Every transition is moved up by 0.15 eV, which without the coupling would make the least direct gap 0.83 eV, as in HSE06. The coupling narrows r²SCAN's least direct gap by 0.30 eV, to 0.38 eV, which the shift makes 0.53 eV. It narrows r²SCAN's band gap by 0.22 eV, and the same change turns the 0.75 eV in HSE06 into 0.53 eV.", "Direct absorption that is under 1 per μm, but can still matter in a thick piece, begins at the least direct gap of 0.53 eV.", "Some polarisation reaches 1 per μm at 1.00 eV, and at 1.31 eV all of them do, a spread of 0.31 eV. The first polarisation lies along b and the last at 36° from c, 90° apart. In between, the strongest absorption falls back to 2.0 per μm, at 1.28 eV.", "Up to 8 eV, the mean ε₂, smoothed by 0.1 eV, has a peak of 20 at 3.4 eV.", "Light of 589 nm lies above the direct gap, so the index there is the real part of a complex one, which we haven't tested and which can change fast with the wavelength. The mean index rises by 0.1965 from 656 to 486 nm, for an Abbe number of 15.4, which doesn't count, since the crystal absorbs at or near those wavelengths.", "Sunlight (AM1.5G) offers 65.9 mA/cm² above the band gap of 0.53 eV, of which a film 500 nm thick on a mirror, with no reflection at its front, absorbs 44.5. With only the radiative loss of a perfect absorber with that gap, a film's efficiency would be 10.5%.", "Without the coupling, by the same functional and shift, absorption would reach 1 per μm at 1.54 eV, which is 0.79 eV above its band gap of 0.75 eV; the spread between polarisations would be 0.54 eV; at 589 nm the absorption would be 6.1 per μm and the index 4.04; a film's efficiency would be 13.1%.", "The remaining notes are on the crystal's structure and ground state.", "Another structure of this formula, one from the Materials Project in space group P3m1, lies 26 meV per atom below the crystal."]}, "run_times": {"this_property": ["r²SCAN single point, 2 runs (10 atoms): 7 s (36 k-points) and 12 s (140 k-points) on 4 vCPUs (AMD EPYC).", "r²SCAN single point with band energies (10 atoms, 80 k-points, bands at 140 k-points): 11 s on 16 vCPUs (AMD EPYC).", "r²SCAN single point with band energies, 2 runs (10 atoms, 80 k-points): 9 s (bands at 10 k-points) and 11 s (bands at 20 k-points) on 4 vCPUs (AMD EPYC).", "HSE06 single point (10 atoms, 64 k-points): 17 s on 16 vCPUs (AMD EPYC).", "r²SCAN+SOC single point with band energies (10 atoms, 48 k-points, with a search for the band edges over many further k-points): 9 s on 16 vCPUs (AMD EPYC).", "r²SCAN+SOC ground state and band symmetries (10 atoms, 96 k-points): 80 s on 16 vCPUs (AMD EPYC).", "r²SCAN+SOC single point with independent-particle optics (10 atoms, 128 k-points, 1,024-point k-mesh for the optics, 226 bands): 3.4 min on 16 vCPUs (AMD EPYC).", "r²SCAN single point with independent-particle optics (10 atoms, 128 k-points, 1,024-point k-mesh for the optics, 113 bands): 50 s on 16 vCPUs (AMD EPYC).", "r²SCAN single point with independent-particle optics (10 atoms, 120 k-points, 60-point k-mesh for the optics, 113 bands, k·p interpolation between the k-points): 78 s on 4 vCPUs (AMD EPYC).", "Together these used 1.8 vCPU-hours."]}}